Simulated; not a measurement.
{"step": "CH3I* → CH3* + I*", "face": "θ-CuAl₂(101)", "about": "Part of a network of reactions for the thermal atomic layer deposition of CuAl2 on itself. The slab was cut from the crystal at rev-vdW-DF2's lattice (a = 6.044, c = 4.870 Å), and is 6.3 Å thick, with its lowest 42% of atoms held and Al and Cu outermost. In rev-vdW-DF2 its surface energy is 20% above that of the lowest face that was tried, (001), at chemical potentials midway between those of the film's equilibria with its two neighbouring solids. In rev-vdW-DF2's tests of this slab with Cl, CO and an adatom, a finer k-mesh than the energies' moved an energy of adsorption by up to 0.03 eV (2.5%), a wider cell (where the site was the same) by 0.01 eV (1.1%), and more held layers by 0.11 eV (10.4%), where the percentages are of those energies' mean size. By rev-vdW-DF2's static energies this ending would take up more Al even at the film's Al-poor limit, so a lone fragment here binds to a face that would probably be partly covered. The film is taken to be this form of the crystal, though it may grow in another, or be amorphous.", "method": "Plane-wave PAW DFT in our DFT code. rev-vdW-DF2 made the structures and vibrations, from starts that learned potentials proposed, and r²SCAN+rVV10, optB88-vdW and RPBE are single points on those structures. optB88-vdW is close kin to rev-vdW-DF2, so their agreement shows little, and RPBE has no dispersion, so it binds large fragments too weakly. A star marks what is adsorbed. Each fragment is alone in its cell on a clean face, where a film that grows is crowded and rough. Energies are electronic, with no zero-point energy unless they say so. The slab is Al48Cu24, with its lowest 30 atoms held, in a cell of 1.41 nm² by 25 Å, with a dipole correction. Its k-mesh is 2×2 shifted for structures and 3×3 shifted for energies, which are extrapolated from a Gaussian smearing of 0.2 eV. Each energy had a search for lower electronic states. rev-vdW-DF2's also tested for a magnet, and the other methods have spin only where it found one. Wavenumbers are with the slab held still, so by the reduced mass the stretch of a bond to one of its atoms is too low, by up to about half where that atom is much the lighter. Reactants and products are each at their lowest found, and apart, from runs that aren't among those timed here. Free molecules and solids were relaxed in rev-vdW-DF2 too, in cells and meshes of their own, and each method has one cutoff for them and the slab. Atoms count as bonded within 1.22 times the sum of their covalent radii plus 0.1 Å, and hollows of different stacking aren't told apart.", "search": "The learned potential PET-MAD began 18 scans and 40 guesses with the bonds half made, and refined the lowest, which it also tried at 24 other places. Another learned potential climbed from 32 copies of the lowest tops. DFT tried 3 of the lowest paths, and a lower one may exist. Moves between sites and conformers are taken to be faster than the step. One calculator jumped between all these structures, which is the likely cause of any warning on its trajectory's energy.", "known_errors": ["Against 15 barriers of small molecules on Ru, Rh, Ir and NiAl, derived from measurements (three are those of functionals that match molecular beams, one of them RPBE), the mean absolute error was 0.41 eV (46% of the mean size) in rev-vdW-DF2, 0.50 (55%) in r²SCAN+rVV10, 0.35 (39%) in optB88-vdW and 0.16 (18%) in RPBE. On average rev-vdW-DF2 put the 7 from the gas 0.56 eV (77%) too low, the 5 splittings on the surface 0.29 eV (31%) too low and the 3 recombinations 0.28 eV (22%) too high. In rev-vdW-DF2, 29 differences between them of over 0.2 eV (0.87 on average) were 58% off, and 86% had the right sign. So rev-vdW-DF2 missed our pass mark (0.2 eV and 25%, with differences under 50% off and 85% right in sign). RPBE met it. Trends between faces are barely tested. No measured case had a halogen, a precursor or a large ligand, or was on Mo or a silicide.", "A random 162 steps were searched again on PET-MAD alone, about three times as hard and from another seed. In rev-vdW-DF2 its top was over 0.1 eV lower (about 14% of a typical barrier) in 24, and that much higher in 11. Only 10 of the lower ones were converged saddles that lead to the products, and those were at most 0.5 eV lower.", "As a test of the program alone, VASP made r²SCAN+rVV10 single points on the same structures for 1099 steps of smaller fragments without spin. Its barriers differed from our DFT code's by a mean 0.004 eV (0.6% of their mean size), and by at most 0.03."], "outcome": "The top is a saddle that was converged on DFT's forces, with a negative curvature along its mode. DFT relaxations from its two sides gave the structures before and after it. Those could stop at 0.05 eV/Å, so either may be a shelf and no true minimum.", "top_above_the_reactants_eV": {"rev-vdW-DF2": 0.61, "r²SCAN+rVV10": 0.58, "optB88-vdW": 0.61, "RPBE": 0.86, "range": "0.28 eV, 42% of their mean size (0.03 eV without RPBE)"}, "top_above_the_free_molecule_eV": {"rev-vdW-DF2": 0.17, "r²SCAN+rVV10": 0.15, "optB88-vdW": 0.14, "RPBE": 0.9, "range": "0.76 eV, 224% of their mean size (0.03 eV without RPBE)", "signs": "agree"}, "reaction_energy_eV": {"rev-vdW-DF2": -1.68, "r²SCAN+rVV10": -2.06, "optB88-vdW": -1.71, "RPBE": -1.56, "range": "0.50 eV, 29% of their mean size (0.38 eV without RPBE)", "signs": "agree"}, "rates": {"about": "By transition-state theory, at kT/h over the highest in free energy of the top and the two sides, with no tunnelling, diffusion or count of equivalent paths. Where two fragments meet, a constant is per site, and is to be multiplied by both coverages. The adsorbate's atoms vibrate harmonically on a rigid slab, with imaginary modes and those under 50 cm⁻¹ raised to that, which understates the entropy of what is loosely bound.", "°C": [200, 300, 400], "forward": {"rev-vdW-DF2_zero_point_change_to_the_top_eV": -0.06, "rev-vdW-DF2_prefactor_over_the_top_at_300_°C_per_s": "1.0e+12", "log10_rate_constant_per_s": {"rev-vdW-DF2": [6.2, 7.2, 8.0], "r²SCAN+rVV10": [6.5, 7.5, 8.2], "optB88-vdW": [6.1, 7.2, 8.0], "RPBE": [3.5, 5.0, 6.1], "range": [3.0, 2.5, 2.1], "range_without_RPBE": [0.4, 0.3, 0.2]}}, "backward": {"rev-vdW-DF2_zero_point_change_to_the_top_eV": -0.02, "rev-vdW-DF2_prefactor_over_the_top_at_300_°C_per_s": "4.9e+12", "log10_rate_constant_per_s": {"rev-vdW-DF2": [-11.5, -7.3, -4.3], "r²SCAN+rVV10": [-15.2, -10.3, -6.9], "optB88-vdW": [-11.8, -7.5, -4.5], "RPBE": [-13.0, -8.4, -5.3], "range": [3.7, 3.0, 2.6], "range_without_RPBE": [3.7, 3.0, 2.6]}}, "from_the_gas": {"about": "Of an ideal gas that is trapped at every collision, and then either leaves or takes this step, on 15 sites a nm².", "collisions_per_site_and_s_at_10_Pa": [6800.0, 6200.0, 5700.0], "log10_chance_per_collision": {"rev-vdW-DF2": [-4.4, -4.0, -3.7], "r²SCAN+rVV10": [-4.2, -3.8, -3.5], "optB88-vdW": [-4.1, -3.7, -3.4], "RPBE": [-12.3, -10.5, -9.2], "range": [8.2, 6.8, 5.8], "range_without_RPBE": [0.3, 0.3, 0.3]}}}, "in_rev-vdW-DF2": {"apart": {"CH3I*": "no bond to the slab", "CH3*": "C to 1 Al", "I*": "I to 1 Al and 1 Cu"}, "along_the_path": {"before": {"eV_against_the_top_on_the_structures_mesh": -0.58, "parting_C1–I5_Å": 2.18, "bonded": "I to 1 Al"}, "top": {"eV_against_the_top_on_the_structures_mesh": 0.0, "parting_C1–I5_Å": 2.71, "bonded": "I to 1 Al and 1 Cu"}, "after": {"eV_against_the_top_on_the_structures_mesh": -1.95, "parting_C1–I5_Å": 5.74, "bonded": "C to 1 Al; I to 1 Al and 1 Cu"}}, "at_the_top": {"bonds_to_the_slab_Å": {"I5–Cu(s)": [2.79], "I5–Al(s)": [2.98]}, "own_bonds_Å": {"C1–H2": 1.09, "C1–H3": 1.09, "C1–H4": 1.09}, "bader_charge_e": -0.39, "bader_charges_e": {"C1": -0.2, "H2": 0.05, "H3": 0.06, "H4": 0.02, "I5": -0.33}, "work_function_eV": {"clean": 4.6, "with_it": 4.47}, "d_band_centre_of_the_bonded_atoms_when_clean_eV": -3.3, "largest_move_of_a_slab_atom_Å": 0.15, "wavenumbers_cm-1": "320i 26 44 73 106 146 212 575 703 738 1315 1356 2987 3160 3191", "structure_Å": "C1 0.00 0.00 2.15; H2 1.08 -0.07 2.02; H3 -0.39 0.43 3.08; H4 -0.66 -0.04 1.29; I5 -0.01 -2.71 2.05; Al(s) 0.78 -2.01 -0.74; Cu(s) -1.30 -3.62 -0.25"}}, "notes": ["No barrier was sought between the gas and its adsorbed state."], "run_times": ["a search for a fragment's poses with the learned potential PET-MAD (77 atoms): 190 s on 16 vCPUs (Intel Xeon).", "a search for a step's saddles with the learned potential PET-MAD (77 atoms): 1,004 s on 16 vCPUs (AMD EPYC).", "rev-vdW-DF2 search for a saddle and its ends in our DFT code, with the learned potential PET-MAD choosing the steps, 2 runs (77 atoms): 258 to 2,389 s each on 16 vCPUs (AMD EPYC, Intel Xeon).", "rev-vdW-DF2 relaxation of a slab in our DFT code (72 atoms): 53 s on 16 vCPUs (Intel Xeon).", "rev-vdW-DF2 single point on a slab in our DFT code, with a search for lower electronic states, 3 runs (72 to 77 atoms): 18 to 295 s each on 16 vCPUs (AMD EPYC, Intel Xeon).", "r²SCAN+rVV10 single point on a slab in our DFT code, with a search for lower electronic states, 2 runs (72 to 77 atoms): 286 to 322 s each on 16 vCPUs (Intel Xeon).", "optB88-vdW single point on a slab in our DFT code, with a search for lower electronic states, 2 runs (72 to 77 atoms): 32 to 48 s each on 16 vCPUs (AMD EPYC, Intel Xeon).", "RPBE single point on a slab in our DFT code, with a search for lower electronic states, 2 runs (72 to 77 atoms): 27 to 112 s each on 16 vCPUs (AMD EPYC, Intel Xeon).", "searches for saddles and their ends with a learned potential, and not DFT (77 atoms): 12 s on one shared H100.", "rev-vdW-DF2 force constants of an adsorbate by finite differences in our DFT code (77 atoms): 433 s on 16 vCPUs (AMD EPYC)."]}